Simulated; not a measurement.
{"material": "amorphous Hf₀.₉Si₀.₁O₂ on monolayer WSe₂", "family": "amorphous insulators on monolayer channels", "design": {"channel": "WSe2", "host": "Hf", "guest": "Si", "share": 0.1, "nitrogen": 0}, "what": "one periodic stack of amorphous Hf₀.₉Si₀.₁O₂ and monolayer WSe₂, with two interfaces", "formula": "Hf36W12H8O84Se24Si4", "method": "A stack is periodic, with one perfect trigonal prismatic sheet of 12 formula units between the two faces of a film of the insulator. The film was melted and quenched alone by the learned potential PET-MAD, with every mass set to 25 u, and four hydrogens on each face, which extra anions balance (two H₂O in an oxide). Restraints kept it within 21 Å, the anions apart, and each hydrogen on an anion near its face. That potential, with D3's dispersion, laid the sheet on the film and set the stack's height. Then r²SCAN+rVV10 relaxed its atoms for up to about eight steps at Γ, and r²SCAN at one other k-point lined up the sheet and the film's middle by the potentials at their atoms. The insulator's edges are medians over 6 cells of the glass alone, which PET-MAD quenched and r²SCAN relaxed. They are from PBE0 with 1/ε∞ of exact exchange, in one snapshot of PET-MAD's zero-point and 300 K vibrations. The sheet is cut from the 2H crystal, as r²SCAN+rVV10 relaxes that. Its edges are the free sheet's in HSE06, each moved as spin–orbit coupling moves r²SCAN's. The code is our DFT code, but for the crystal, the spin–orbit shifts and the glass's ε∞, which are VASP's.", "check_against_measurements": {"summary": "This method failed its check, against 20 barriers for holes by photoemission on MoS₂ and WS₂ of one or more layers. A change of insulator was 1.31 eV off (root mean square), where 0.5 was allowed and predicting no change gives 1.28. The values were 1.0 eV off, and the worst, one each of TiO₂ and ZnO, 2.5 eV. Three changes of channel on silica were 0.95 eV off, against 0.57. Six conduction edges by internal photoemission were from 0.4 eV too low to 1.4 eV too high. These figures are from before hydrogen was tethered to the anions in the melt. The channel's gap, which the barrier for electrons subtracts, is unchecked, as are the density, the permittivity and the bonds.", "properties": {}}, "caveats": ["The barriers rest on the dipoles of the film's faces, which the potential and the assumed amount of hydrogen set, and the standard errors leave that out. The potential feels no long-range field, and nothing keeps a film unpolarised. So a stack's barriers are for the film's middle, between faces whose own can differ by 2 eV. An insulator that is grown on a sheet may meet it quite differently, and its screening of the sheet's gap isn't included.", "A stack has a gap if r²SCAN gives it over 0.3 eV at its one k-point. The others are averaged in, and the mean is unsound if they are the majority.", "By our own rule, a cell is partly crystallised if its cations' strongest Bragg peak is over half a perfect crystal's. Glassy ones have 0.15 to 0.4 of it, and some lie between.", "The hybrid's gaps of these glasses can miss those of real films by about 2 eV either way. Silica's is 9.9 eV against a measured 8.9 (Afanas'ev and Stesmans, 2000).", "The quick quench leaves defects in some films, such as molecules of water, or silicon with under four anions."], "this_stack": {"electron_barrier_ev": 1.638, "hole_barrier_ev": 3.078, "r2scan_gap_at_one_k_point_ev": 2.242}, "mean_of_all_stacks": {"electron_barrier_ev": 1.733, "hole_barrier_ev": 2.984, "percent_with_a_gap": 100.0}, "partly_crystallised": false, "strongest_bragg_peak_of_the_cations": 0.279, "closest_pair_across_without_hydrogen": {"atoms": "Se–O", "angstrom": 3.02}, "hydrogens_on_no_anion": 0, "quench_ps": 13.8, "structure_from_learned_potential": {"lattice_angstrom": [[11.424, 0.0, 0.0], [-5.712, 9.894, 0.0], [0.0, 0.0, 25.425]], "sites_fractional": [["W", 0.1758, 0.6638, 0.0687], ["Se", 0.8412, 0.3296, 0.0034], ["Se", 0.841, 0.3289, 0.1346], ["W", 0.3415, 0.997, 0.0683], ["Se", 0.0068, 0.6611, 0.0045], ["Se", 0.0081, 0.6622, 0.1332], ["W", 0.175, 0.1637, 0.0682], ["Se", 0.8413, 0.8295, 0.0034], ["Se", 0.8422, 0.8304, 0.1345], ["W", 0.3425, 0.497, 0.0688], ["Se", 0.0069, 0.162, 0.0035], ["Se", 0.0086, 0.163, 0.134], ["W", 0.5084, 0.8305, 0.0689], ["Se", 0.175, 0.4969, 0.004], ["Se", 0.1751, 0.4965, 0.134], ["W", 0.509, 0.3309, 0.0686], ["Se", 0.1745, 0.9965, 0.0032], ["Se", 0.175, 0.9973, 0.1335], ["W", 0.6755, 0.6633, 0.0694], ["Se", 0.3429, 0.3312, 0.0027], ["Se", 0.3414, 0.3299, 0.1339], ["W", 0.8407, 0.996, 0.069], ["Se", 0.5102, 0.6641, 0.0043], ["Se", 0.508, 0.6634, 0.1345], ["W", 0.6749, 0.1633, 0.0689], ["Se", 0.3416, 0.8299, 0.0031], ["Se", 0.3412, 0.8307, 0.1341], ["W", 0.8393, 0.4945, 0.0693], ["Se", 0.5088, 0.1637, 0.0032], ["Se", 0.5076, 0.1635, 0.1339], ["W", 0.0077, 0.8301, 0.0687], ["Se", 0.6756, 0.4974, 0.0034], ["Se", 0.6739, 0.4962, 0.1349], ["W", 0.0073, 0.329, 0.069], ["Se", 0.6748, 0.9967, 0.0033], ["Se", 0.6747, 0.9968, 0.1345], ["Si", 0.9194, 0.648, 0.3863], ["Hf", 0.9997, 0.8539, 0.576], ["Hf", 0.7947, 0.7179, 0.7943], ["Hf", 0.2121, 0.4077, 0.7383], ["O", 0.2632, 0.6319, 0.3333], ["O", 0.8094, 0.0983, 0.5339], ["O", 0.307, 0.5131, 0.8033], ["O", 0.5107, 0.6579, 0.3811], ["Hf", 0.4204, 0.4495, 0.6438], ["Hf", 0.4432, 0.8139, 0.5067], ["Hf", 0.1109, 0.6449, 0.5989], ["O", 0.2121, 0.3385, 0.6658], ["O", 0.1813, 0.0668, 0.596], ["Hf", 0.0357, 0.038, 0.7838], ["O", 0.0342, 0.2801, 0.3515], ["O", 0.6401, 0.5339, 0.392], ["O", 0.9555, 0.6623, 0.5817], ["Hf", 0.2493, 0.9347, 0.6958], ["Hf", 0.9691, 0.2964, 0.547], ["O", 0.6209, 0.9533, 0.4629], ["O", 0.7994, 0.7831, 0.5549], ["O", 0.3482, 0.3571, 0.5735], ["O", 0.7094, 0.592, 0.7314], ["Hf", 0.2128, 0.5183, 0.4764], ["O", 0.571, 0.628, 0.6193], ["O", 0.6617, 0.1871, 0.6854], ["O", 0.6745, 0.7389, 0.4572], ["O", 0.3883, 0.8464, 0.688], ["O", 0.9939, 0.9931, 0.5158], ["O", 0.0483, 0.1942, 0.5864], ["Si", 0.6354, 0.6846, 0.5622], ["O", 0.9663, 0.0996, 0.8394], ["O", 0.0963, 0.4842, 0.413], ["O", 0.195, 0.2473, 0.7766], ["O", 0.5939, 0.838, 0.6776], ["Hf", 0.9433, 0.0732, 0.3617], ["O", 0.3053, 0.4408, 0.4244], ["Hf", 0.7052, 0.7565, 0.3802], ["O", 0.7325, 0.9414, 0.3485], ["O", 0.0795, 0.0067, 0.3678], ["O", 0.9557, 0.9888, 0.2884], ["O", 0.3979, 0.0966, 0.7389], ["O", 0.0618, 0.7098, 0.3529], ["O", 0.5428, 0.993, 0.5714], ["Hf", 0.2298, 0.4526, 0.3543], ["O", 0.5132, 0.3541, 0.462], ["O", 0.8589, 0.3143, 0.4842], ["O", 0.217, 0.0519, 0.8166], ["O", 0.1663, 0.8517, 0.6252], ["Hf", 0.3783, 0.1128, 0.4419], ["O", 0.2345, 0.9315, 0.4172], ["O", 0.1181, 0.6131, 0.6755], ["Hf", 0.0377, 0.5859, 0.7455], ["O", 0.4302, 0.3486, 0.8464], ["O", 0.2126, 0.1365, 0.4568], ["O", 0.4167, 0.0677, 0.6396], ["O", 0.7704, 0.0757, 0.6479], ["O", 0.4463, 0.2133, 0.372], ["Hf", 0.1694, 0.8537, 0.8307], ["O", 0.4047, 0.6138, 0.5011], ["O", 0.421, 0.9885, 0.4942], ["O", 0.9597, 0.1287, 0.7091], ["O", 0.4066, 0.6411, 0.8911], ["O", 0.9366, 0.3551, 0.6196], ["O", 0.3508, 0.8836, 0.8469], ["O", 0.3705, 0.1632, 0.5291], ["Hf", 0.6461, 0.0436, 0.3865], ["Si", 0.7453, 0.4757, 0.7482], ["Hf", 0.3531, 0.7168, 0.8313], ["O", 0.0985, 0.8001, 0.902], ["O", 0.2993, 0.7778, 0.5641], ["O", 0.6098, 0.3347, 0.76], ["O", 0.0056, 0.8151, 0.2366], ["Hf", 0.0508, 0.8671, 0.3107], ["Hf", 0.9074, 0.3314, 0.4053], ["O", 0.1603, 0.3304, 0.8949], ["Hf", 0.1022, 0.1346, 0.6515], ["O", 0.1209, 0.3138, 0.4993], ["O", 0.1468, 0.0355, 0.7094], ["O", 0.9347, 0.9286, 0.6393], ["Hf", 0.6586, 0.1373, 0.5102], ["O", 0.8581, 0.7233, 0.3459], ["O", 0.3722, 0.5864, 0.6958], ["Hf", 0.8021, 0.9377, 0.6834], ["O", 0.843, 0.4421, 0.7109], ["Hf", 0.0653, 0.9305, 0.4471], ["O", 0.4784, 0.7744, 0.771], ["Hf", 0.3177, 0.976, 0.5641], ["O", 0.7288, 0.2396, 0.3593], ["Hf", 0.6262, 0.35, 0.3947], ["Hf", 0.7872, 0.9248, 0.4976], ["O", 0.1453, 0.8926, 0.5206], ["Hf", 0.5215, 0.2443, 0.6863], ["Hf", 0.8709, 0.2708, 0.6849], ["Hf", 0.1878, 0.1895, 0.531], ["O", 0.2486, 0.9122, 0.3082], ["O", 0.5491, 0.3752, 0.6281], ["O", 0.6475, 0.2739, 0.5531], ["Si", 0.449, 0.7489, 0.7093], ["O", 0.1569, 0.6433, 0.8113], ["O", 0.658, 0.6677, 0.8483], ["O", 0.3167, 0.3809, 0.3095], ["O", 0.9792, 0.8502, 0.8183], ["O", 0.5986, 0.183, 0.4419], ["O", 0.8643, 0.5705, 0.7923], ["O", 0.8488, 0.135, 0.4168], ["O", 0.1035, 0.5112, 0.5427], ["O", 0.8296, 0.8876, 0.7555], ["O", 0.5941, 0.5504, 0.5263], ["O", 0.605, 0.8064, 0.5458], ["O", 0.1297, 0.7977, 0.7482], ["O", 0.8827, 0.9319, 0.4249], ["Hf", 0.345, 0.452, 0.8703], ["Hf", 0.2717, 0.7842, 0.3738], ["Hf", 0.3654, 0.2303, 0.7849], ["O", 0.4107, 0.3388, 0.7127], ["O", 0.847, 0.4842, 0.3906], ["Hf", 0.5644, 0.0002, 0.6467], ["O", 0.2966, 0.7241, 0.4486], ["O", 0.9488, 0.7256, 0.4413], ["O", 0.0331, 0.3951, 0.7403], ["O", 0.4593, 0.9347, 0.3665], ["Hf", 0.5055, 0.542, 0.4464], ["Hf", 0.5289, 0.3503, 0.5449], ["H", 0.3236, 0.0027, 0.3132], ["H", 0.3562, 0.3258, 0.3173], ["H", 0.0328, 0.7596, 0.2178], ["H", 0.9016, 0.966, 0.257], ["H", 0.6295, 0.7129, 0.8728], ["H", 0.0209, 0.1778, 0.8614], ["H", 0.0122, 0.7916, 0.9093], ["H", 0.111, 0.3605, 0.9164]]}, "structure_after_r2scan": {"lattice_angstrom": [[11.424, 0.0, 0.0], [-5.712, 9.894, 0.0], [0.0, 0.0, 25.425]], "sites_fractional": [["W", 0.1914, 0.645, 0.0704], ["Se", 0.8572, 0.3107, 0.0044], ["Se", 0.8565, 0.3091, 0.1361], ["W", 0.3569, 0.9773, 0.0696], ["Se", 0.0231, 0.6423, 0.0053], ["Se", 0.0241, 0.6442, 0.1355], ["W", 0.1909, 0.1441, 0.0695], ["Se", 0.8573, 0.8104, 0.0038], ["Se", 0.8567, 0.8113, 0.135], ["W", 0.3576, 0.477, 0.07], ["Se", 0.0239, 0.1445, 0.004], ["Se", 0.0236, 0.1429, 0.1354], ["W", 0.5233, 0.8103, 0.0694], ["Se", 0.1904, 0.4787, 0.0054], ["Se", 0.191, 0.4773, 0.1359], ["W", 0.5241, 0.3107, 0.0699], ["Se", 0.1903, 0.9773, 0.0037], ["Se", 0.1909, 0.9779, 0.1353], ["W", 0.6909, 0.6437, 0.0698], ["Se", 0.3583, 0.3112, 0.0039], ["Se", 0.3571, 0.3103, 0.1356], ["W", 0.8568, 0.9773, 0.0692], ["Se", 0.5246, 0.6432, 0.0042], ["Se", 0.5242, 0.6442, 0.1355], ["W", 0.6904, 0.1436, 0.0698], ["Se", 0.3565, 0.8105, 0.0038], ["Se", 0.3581, 0.8117, 0.1357], ["W", 0.8565, 0.476, 0.0706], ["Se", 0.5238, 0.144, 0.004], ["Se", 0.5236, 0.1436, 0.1354], ["W", 0.024, 0.8112, 0.0698], ["Se", 0.6914, 0.4769, 0.0043], ["Se", 0.69, 0.4772, 0.1359], ["W", 0.0234, 0.3103, 0.0703], ["Se", 0.6898, 0.9771, 0.0037], ["Se", 0.6903, 0.9765, 0.1352], ["Si", 0.9156, 0.6555, 0.387], ["Hf", 0.994, 0.8591, 0.5761], ["Hf", 0.7817, 0.7177, 0.7939], ["Hf", 0.2096, 0.4155, 0.7396], ["O", 0.2586, 0.6393, 0.3333], ["O", 0.8065, 0.1054, 0.5334], ["O", 0.3157, 0.5215, 0.8031], ["O", 0.5063, 0.6644, 0.3812], ["Hf", 0.414, 0.4541, 0.6437], ["Hf", 0.4398, 0.8224, 0.5062], ["Hf", 0.1091, 0.6537, 0.598], ["O", 0.207, 0.3439, 0.6668], ["O", 0.1785, 0.0755, 0.5967], ["Hf", 0.0242, 0.0393, 0.7825], ["O", 0.0296, 0.2871, 0.3515], ["O", 0.6364, 0.5411, 0.3915], ["O", 0.9521, 0.6683, 0.5806], ["Hf", 0.2431, 0.9376, 0.6958], ["Hf", 0.9658, 0.3029, 0.5471], ["O", 0.6169, 0.9612, 0.4628], ["O", 0.7938, 0.7891, 0.555], ["O", 0.3427, 0.3653, 0.5728], ["O", 0.7034, 0.5968, 0.7297], ["Hf", 0.2096, 0.5258, 0.4763], ["O", 0.5649, 0.6339, 0.6193], ["O", 0.6566, 0.1917, 0.684], ["O", 0.6701, 0.7461, 0.4568], ["O", 0.3811, 0.8516, 0.6867], ["O", 0.9891, 0.9987, 0.516], ["O", 0.0429, 0.1995, 0.587], ["Si", 0.6297, 0.6909, 0.5623], ["O", 0.963, 0.1098, 0.8382], ["O", 0.093, 0.4918, 0.4131], ["O", 0.1848, 0.2486, 0.7742], ["O", 0.5877, 0.8439, 0.6779], ["Hf", 0.9391, 0.0797, 0.3614], ["O", 0.301, 0.4486, 0.4244], ["Hf", 0.7008, 0.7631, 0.3797], ["O", 0.7279, 0.9486, 0.3486], ["O", 0.0756, 0.0143, 0.368], ["O", 0.9492, 0.9917, 0.2886], ["O", 0.3913, 0.0993, 0.7382], ["O", 0.0586, 0.7182, 0.3541], ["O", 0.5426, 0.0019, 0.5708], ["Hf", 0.2246, 0.4601, 0.3543], ["O", 0.5105, 0.3612, 0.4617], ["O", 0.856, 0.3211, 0.4839], ["O", 0.2022, 0.0505, 0.8162], ["O", 0.1604, 0.8587, 0.6246], ["Hf", 0.375, 0.1197, 0.4414], ["O", 0.2303, 0.9382, 0.4178], ["O", 0.1146, 0.621, 0.6744], ["Hf", 0.0329, 0.5901, 0.7444], ["O", 0.4378, 0.3538, 0.8403], ["O", 0.2091, 0.1427, 0.4575], ["O", 0.4111, 0.072, 0.6392], ["O", 0.7658, 0.0795, 0.6472], ["O", 0.442, 0.2188, 0.3713], ["Hf", 0.1548, 0.8531, 0.8309], ["O", 0.401, 0.622, 0.5006], ["O", 0.4177, 0.9974, 0.4945], ["O", 0.9515, 0.1277, 0.7096], ["O", 0.4067, 0.6577, 0.8917], ["O", 0.9301, 0.3579, 0.6197], ["O", 0.3365, 0.8866, 0.8472], ["O", 0.3667, 0.1715, 0.5296], ["Hf", 0.6422, 0.0514, 0.3861], ["Si", 0.7427, 0.4817, 0.7457], ["Hf", 0.346, 0.7237, 0.832], ["O", 0.0739, 0.779, 0.8992], ["O", 0.2973, 0.7874, 0.5643], ["O", 0.6096, 0.3398, 0.7568], ["O", 0.002, 0.8122, 0.2378], ["Hf", 0.0469, 0.8736, 0.3107], ["Hf", 0.904, 0.3388, 0.405], ["O", 0.2004, 0.343, 0.8947], ["Hf", 0.097, 0.1404, 0.6521], ["O", 0.1172, 0.3202, 0.4995], ["O", 0.1405, 0.0387, 0.7098], ["O", 0.9305, 0.9324, 0.6395], ["Hf", 0.6558, 0.1455, 0.5098], ["O", 0.8547, 0.73, 0.3465], ["O", 0.3668, 0.5933, 0.6959], ["Hf", 0.7956, 0.9404, 0.6825], ["O", 0.841, 0.4498, 0.7083], ["Hf", 0.0613, 0.938, 0.4471], ["O", 0.4694, 0.7839, 0.7707], ["Hf", 0.3129, 0.9846, 0.564], ["O", 0.7249, 0.2473, 0.3591], ["Hf", 0.6218, 0.3565, 0.3939], ["Hf", 0.783, 0.9317, 0.4974], ["O", 0.1417, 0.9008, 0.5207], ["Hf", 0.5158, 0.2485, 0.6858], ["Hf", 0.8652, 0.2746, 0.6847], ["Hf", 0.183, 0.1962, 0.5314], ["O", 0.2452, 0.9193, 0.3091], ["O", 0.5415, 0.3793, 0.6275], ["O", 0.6445, 0.2824, 0.5523], ["Si", 0.4422, 0.7557, 0.7091], ["O", 0.1513, 0.6406, 0.8092], ["O", 0.6362, 0.6569, 0.8493], ["O", 0.3113, 0.3881, 0.3094], ["O", 0.9638, 0.8493, 0.8176], ["O", 0.5945, 0.1893, 0.4414], ["O", 0.8581, 0.5762, 0.7908], ["O", 0.844, 0.1421, 0.4165], ["O", 0.1014, 0.5174, 0.5431], ["O", 0.8171, 0.8872, 0.7551], ["O", 0.5888, 0.5573, 0.5261], ["O", 0.6002, 0.8131, 0.5456], ["O", 0.1226, 0.8014, 0.7486], ["O", 0.879, 0.9401, 0.4249], ["Hf", 0.3795, 0.479, 0.868], ["Hf", 0.2671, 0.791, 0.3742], ["Hf", 0.3515, 0.2274, 0.7835], ["O", 0.4028, 0.3396, 0.7119], ["O", 0.8435, 0.4917, 0.391], ["Hf", 0.5602, 0.0058, 0.646], ["O", 0.2922, 0.7318, 0.4489], ["O", 0.944, 0.733, 0.4421], ["O", 0.0293, 0.3999, 0.7393], ["O", 0.4546, 0.9428, 0.3674], ["Hf", 0.5018, 0.5492, 0.446], ["Hf", 0.5251, 0.3574, 0.5445], ["H", 0.3216, 0.0096, 0.3126], ["H", 0.3423, 0.3249, 0.3154], ["H", 0.0326, 0.7575, 0.2203], ["H", 0.8916, 0.9672, 0.2582], ["H", 0.6456, 0.7203, 0.8765], ["H", 0.0247, 0.1877, 0.8589], ["H", 0.9815, 0.7509, 0.9076], ["H", 0.1442, 0.3618, 0.9173]]}, "definitions": "The barrier for holes is the channel's valence edge less the insulator's, and that for electrons is the insulator's conduction edge less the channel's. By our own rule, the glass's valence edge passes over one filled level for every 20 anions, which in oxides usually puts it 0.2 to 0.7 eV under the highest, and with nitrogen can put it further. Its conduction edge passes over up to as many empty levels that are spread over fewer than ten atoms.", "run_times": ["r²SCAN and HSE06 on the channel in our DFT code, 2 runs (3 to 12 atoms): 24 to 45 s each on 16 vCPUs (AMD EPYC, Intel Xeon).", "melt, quench and vibrations of the glass with PET-MAD, 6 runs (99 atoms): 1,576 to 2,757 s each on 4 vCPUs (AMD EPYC).", "r²SCAN relaxation of the glass in our DFT code, 6 runs (99 atoms): 158 to 299 s each on 16 vCPUs (AMD EPYC, Intel Xeon).", "levels of the glass in our DFT code, once with HSE06 and twice with dielectric-dependent PBE0, 6 runs (99 atoms): 419 to 753 s each on 16 vCPUs (AMD EPYC, Intel Xeon).", "melt and quench of the film with PET-MAD, 16 runs (132 atoms): 830 to 1,833 s each on 4 vCPUs (AMD EPYC, Intel Xeon).", "relaxation of the sheet on the film with PET-MAD and D3, 16 runs (168 atoms): 453 to 750 s each on 4 vCPUs (AMD EPYC).", "r²SCAN+rVV10 relaxation of the stack in our DFT code, 16 runs (168 atoms): 106 to 596 s each on 16 vCPUs (AMD EPYC, Intel Xeon)."]}